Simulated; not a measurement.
{"formula": "YIr3Ga2", "space_group": "P6/mmm", "property": "surface energy and work function", "of": {"face": "(1 0 -1 0)", "terminations": ["YIr, with Ga at 1.60 Å beneath it as cut", "Ga, with 2 Ir at 0.80 Å beneath it as cut"]}, "method": {"name": "r²SCAN on a slab", "program": "dft", "known_error": "In our r²SCAN tests, work functions were 0.2 eV too low on average and up to 0.7 (37 faces of 16 crystals), and five elements' mean surface energies within 21% of measurement; compounds' are untested."}, "notes": ["The surface stress is rough: in our test on one face of a metal, it went from 0.8 to 1.9 N/m with the mesh and the thickness.", "The cut breaks 18.8 Y–Ir (3.37 Å), 14.1 Y–Ga (3.20 Å), 9.4 Ir–Ga (2.50 Å) and 9.4 Ir–Ir (2.77 Å) bonds per nm², for the two new faces together.", "The slab's two sides differ, so its energy and stress are their means, and any pair of numbers is in the order of the terminations.", "The slab is bare and stoichiometric. A learned potential (PET-OMat) chose its cut and starting positions, from which r²SCAN relaxed it, with its middle held. A reconstruction may have been missed, and no other thickness was tried.", "The values leave out spin–orbit coupling."], "values": {"mean_surface_energy_J_per_m2": 1.9, "work_function_eV": [3.96, 4.72], "mean_tensile_surface_stress_averaged_over_directions_N_per_m": 0.8, "outer_atoms_move_out_from_slab_middle_A": [{"Y": -0.35, "Ir": 0.02}, {"Ga": -0.04}]}, "structure": {"cell": {"a": 5.535, "c": 3.852}, "sites": [["Y", "1a", 0, 0, 0], ["Ir", "3g", 0.5, 0, 0.5], ["Ga", "2c", "1/3", "2/3", 0]], "relaxed_in": "r²SCAN", "starting_structure": "a calculated one from the Alexandria database", "slab": {"atoms": 18, "thickness_A": 14.4, "surface_cell": {"a": 3.85, "b": 5.54, "gamma": 90.0}}}, "ground_state": {"method": "r²SCAN", "program": "dft", "energy_above_hull_meV_per_atom": 17, "magnetic_order": "none"}, "notes_on_the_results": {"notes": ["Another cut of this face gives 1.93 J/m²."]}, "run_times": {"this_property": ["The learned potential PET-OMat, first guess at the structure, which DFT may not use (6 atoms): 10 s on 4 vCPUs (AMD EPYC).", "The learned potential PET-OMat, screening and relaxations of candidate slabs, 3 runs (at most 112 atoms): from 48 s (1 face) to 5.0 min (11 faces) on 16 vCPUs, summing to 6.6 min.", "r²SCAN relaxation in a fixed cell, 6 runs (cell with vacuum): from 11 s (24 atoms, 49 k-points, 4 steps) to 4.3 min (60 atoms, 16 k-points, 8 steps) on 16 vCPUs, summing to 8.2 min.", "r²SCAN single point, 9 runs: from 32 s (24 atoms, 100 k-points, cell with vacuum) to 3.1 min (48 atoms, 60 k-points, cell with vacuum) on 16 vCPUs, summing to 11 min.", "r²SCAN single point, 3 runs (6 atoms): from 21 s (1,700 k-points) to 88 s (2,349 k-points) on 4 vCPUs (Intel Xeon), summing to 3.1 min.", "Together these used 7.0 vCPU-hours.", "These runs were for 6 cuts of its faces together."]}}